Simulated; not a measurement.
{"formula": "CaAg2SnBr6", "space_group": "R-3", "property": "electric field gradients and quadrupole couplings", "method": {"name": "r²SCAN+rVV10", "program": "dft", "known_error": "In our tests on 74 crystals, 83 quadrupole couplings of various elements lay typically 10% from the measured ones, and within 25% four times in five, though small ones can be far off."}, "notes": ["The gradients are for atoms at rest. Vzz is the tensor's principal value of largest size. A coupling is the size of eQVzz/h, for the isotope's tabulated quadrupole moment Q (Stone, IAEA, INDC(NDS)-0833, 2021).", "Spin–orbit coupling is left out, which can move the gradients at and beside Sn. In our tests it moved some heavy elements' by next to nothing, and Bi's in Bi₂Se₃ by over half.", "The remaining notes are on the crystal's structure and ground state.", "r²SCAN+rVV10 puts Cu's and Ag's filled d levels too high, so such a compound's gap is typically 1 to 2 eV too narrow, and can close."], "caution": "The crystal's structure or ground state is in some doubt; see the notes after the results.", "values": {"sites": {"Ag": {"Vzz_1e21_V_per_m2": 0.92, "asymmetry": 0.0}, "Ca": {"Vzz_1e21_V_per_m2": -0.09, "asymmetry": 0.0, "isotope": "43Ca", "quadrupole_coupling_size_MHz": 0.089, "highest_NQR_line_MHz": 0.019}, "Sn": {"Vzz_1e21_V_per_m2": -1.04, "asymmetry": 0.0}, "Br": {"Vzz_1e21_V_per_m2": 12.6, "asymmetry": 0.09, "Vzz_axis": "towards a neighbouring Sn", "isotope": "79Br", "quadrupole_coupling_size_MHz": 94.4, "highest_NQR_line_MHz": 47.3}}}, "structure": {"cell": {"a": 7.092, "c": 20.544}, "sites": [["Ag", "6c", 0, 0, 0.3305], ["Ca", "3a", 0, 0, 0], ["Sn", "3b", 0, 0, 0.5], ["Br", "18f", 0.001, 0.331, 0.7471]], "relaxed_in": "r²SCAN+rVV10", "starting_structure": "a calculated one from the Alexandria database"}, "ground_state": {"method": "r²SCAN+rVV10", "program": "dft", "energy_above_hull_meV_per_atom": 36, "magnetic_order": "none"}, "notes_on_the_results": {"notes": ["Among the atoms of Br, Vzz lies along 3 different directions.", "By Löwdin's projections, Br's p orbital along the axis of Vzz holds 1.73 electrons, and the two across it 1.87 each on average. These counts move charge from anions to cations, so they compare only between sites with like neighbours, and to about 0.03 electron. In our tests an imbalance of under 0.2 electron followed the gradient poorly.", "The remaining notes are on the crystal's structure and ground state.", "The crystal's relaxation moved far from the starting structure.", "The crystal's relaxation began in space group R3 with 10 atoms in the primitive cell, and ended within 0.03 Å of the higher symmetry of space group R-3."]}, "run_times": {"this_property": ["r²SCAN+rVV10 single point with electric field gradients (10 atoms, 162 k-points): 54 s on 4 vCPUs (Intel Xeon).", "r²SCAN+rVV10 single point (10 atoms, 162 k-points): 70 s on 4 vCPUs (Intel Xeon).", "Together these used 8.3 vCPU-minutes."]}}